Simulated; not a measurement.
{"formula": "NaBa2PuO6", "space_group": "Fm-3m", "property": "relaxed structure and formation energy", "method": {"name": "r²SCAN+U (U = 1 eV on Pu)", "program": "dft", "known_error": "On 18 oxides and halides of Np and Pu in our tests, each left out of the fit of its elements' energies, it missed measured formation enthalpies by 0.04 eV per atom on average, but, partly against estimated enthalpies, it put some halides 0.05 to 0.27 too low."}, "notes": ["A learned potential took the relaxation's first steps, and DFT finished it. No distortion of lower symmetry was looked for, except any that an order of spins or orbitals brings, so the crystal may be unstable against one.", "The values with spin–orbit coupling rest on a further run, with no atom moved and the spins started along c. All the others leave it out.", "The hull is built from a list of measured and predicted phases of these elements, in the same method. Most of those were relaxed by a learned potential and then loosely by DFT, which in a few left the potential's cell as it was.", "The energies of the metals with a U, and of O₂, F₂ and Cl₂, each have a shift that is fitted to measured formation enthalpies.", "The density takes Pu's mass number as 244.", "The formation energy is relative to bcc Na, bcc Ba, Pu's fitted energy and O₂'s fitted energy.", "The moments on plutonium are the spins alone, without the orbital moment, which opposes the spin and is usually as large or larger. The real moments on plutonium, and their order, may be quite different, or they may vanish.", "Plutonium has no stable isotope, so this crystal is radioactive.", "Its gap is called direct or indirect in the zone of the magnetic cell, which is twice as large as the crystal's primitive cell and folds its bands.", "The formation energy isn't corrected for spin–orbit coupling.", "In our tests on NpO₂ and PuO₂, the gap in r²SCAN+U was 0.9 to 1.4 eV too narrow (against the measured gaps in McCleskey et al., J. Appl. Phys. 113, 013515, 2013).", "With spin–orbit coupling a gap in r²SCAN+U is usually too narrow, so it needn't be nearer the real one than the gap without.", "r²SCAN+U can choose the wrong magnetic order, or give one to a crystal that really has none."], "caution": "Some of these results are doubtful; see the notes after them.", "structure": {"cell": {"a": 8.522}, "sites": [["Na", "4a", 0, 0, 0], ["Ba", "8c", 0.25, 0.25, 0.25], ["Pu", "4b", 0.5, 0.5, 0.5], ["O", "24e", 0.2663, 0, 0]], "relaxed_in": "r²SCAN+U (U = 1 eV on Pu)", "before_relaxation": {"source": "a guess, made by putting other elements into another crystal's structure, and relaxing or resizing it with learned potentials", "space_group": "Fm-3m", "cell": {"a": 8.521}, "sites": [["Na", "4a", 0, 0, 0], ["Ba", "8c", 0.25, 0.25, 0.25], ["Pu", "4b", 0.5, 0.5, 0.5], ["O", "24e", 0.2664, 0, 0]]}}, "values": {"formation_energy_eV_per_atom": -2.773, "energy_above_hull_meV_per_atom": 12, "band_gap_eV": 2.36, "gap_is_direct": true, "least_direct_gap_eV": 2.36, "density_g_per_cm3": 6.84, "volume_Å3_per_atom": 15.48, "magnetic_order": "antiferromagnetic", "kind_of_order_is_decided_in_this_method": true, "net_moment_μB_per_formula_unit": 0.0, "band_gap_with_spin_orbit_eV": 1.77, "dimensions_of_bonding": 3, "is_polar": false, "nearest_neighbours_Å": {"Pu–O": 1.99, "Na–O": 2.27, "Ba–O": 3.02}, "neighbours": {"Na": "6 O at 2.27 Å [NaO₆ octahedron]", "Ba": "12 O at 3.02 Å [BaO₁₂ cuboctahedron]", "Pu": "6 O at 1.99 Å [PuO₆ octahedron]", "O": "1 Pu at 1.99 Å, 1 Na at 2.27 Å and 4 Ba at 3.02 Å"}, "shortest_distances_of_other_pairs_Å": {"Na–Ba": 3.69, "Ba–Pu": 3.69}, "lowest_mixture_of_other_formulas": [{"formula": "Ba2PuO5", "space_group": "C2/c", "share_of_atoms": 0.64, "formation_energy_eV_per_atom": -3.037, "structure_is_from": "Alexandria"}, {"formula": "Na5PuO6", "space_group": "C2/m", "share_of_atoms": 0.24, "formation_energy_eV_per_atom": -2.155, "structure_is_by_analogy": true}, {"formula": "BaO2", "space_group": "I4/mmm", "share_of_atoms": 0.12, "formation_energy_eV_per_atom": -2.186, "structure_is_from": "the Materials Project"}], "energy_above_that_mixture_meV_per_atom": -50}, "notes_on_the_results": {"notes": ["Through its 6 O, Na shares faces with 8 Ba, and corners with 6 Pu. Through its 12 O, Ba shares faces with 4 Na, 6 Ba and 4 Pu, and corners with 12 Ba. Through its 6 O, Pu shares faces with 8 Ba, and corners with 6 Na.", "The crystal lies 12 meV per atom above another structure of this formula, one from Alexandria in space group P2_1/c. That structure has a formation energy of −2.785 eV per atom and 15.7 Å³ per atom, and is listed with 20 atoms in its primitive cell. On its own mesh of k-points, that structure's gap is 2.3 eV in r²SCAN+U (a full calculation may find another magnetic order, and a gap that differs by about 1 eV).", "Occupations of the f shells' natural orbitals, out of 1 for each spin, with U = 1 eV on Pu: Pu, majority 0.99, 0.52 × 3, 0.21 × 3 and minority 0.38 × 3, 0.20 × 2, 0.19, 0.00. These 5f orbitals are found without spin–orbit coupling, which would mix them, so the real states are combinations of them.", "The electrons with a U may settle in several states, and this is the lowest that a search found in this cell."]}, "run_times": {"relaxation_and_ground_state": ["The learned potential PET-OMat, first guess at the structure, which DFT may not use (10 atoms): 7 s on 4 vCPUs (Intel Xeon).", "r²SCAN+U single point, 11 runs: from 6 s (10 atoms, 4×4×4 k-mesh, light settings) to 79 s (20 atoms, 108 k-points, spin-polarised) on 4 vCPUs (Intel Xeon), summing to 5.3 min.", "r²SCAN+U search for the lowest filling of the orbitals, 2 runs (spin-polarised, light settings): 22 s (20 atoms, 8 k-points) and 36 s (10 atoms, 16 k-points) on 4 vCPUs (Intel Xeon).", "r²SCAN+U relaxation (10 atoms, 4×4×4 k-mesh, spin-polarised, 4 steps): 35 s on 4 vCPUs (Intel Xeon).", "r²SCAN+U single point with band energies, 2 runs (20 atoms, 108 k-points, spin-polarised): 60 s (bands at 69 k-points) and 67 s (bands at 65 k-points) on 16 vCPUs (Intel Xeon).", "r²SCAN+U single point with band energies (20 atoms, 36 k-points, bands at 9 k-points, spin-polarised): 52 s on 4 vCPUs (Intel Xeon).", "r²SCAN+U+SOC single point with band energies, 2 runs (20 atoms, 36 k-points): 40 s (bands at 9 k-points) and 7.6 min (with a search for the band edges over many further k-points) on 16 vCPUs.", "Together these used 3.3 vCPU-hours."]}}